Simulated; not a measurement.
{"formula": "V2F7", "space_group": "C2/c", "property": "lattice thermal conductivity", "of": {"temperature_K": 600}, "method": {"name": "the phonons' Boltzmann equation with three-phonon, four-phonon and isotope scattering but none by spins, and wave-like tunnelling between branches, on forces from r²SCAN+U", "program": "The DFT code, phono3py 4.13 and FourPhonon 1.3, with our own scripts for the force constants", "known_error": "In our tests near 300 K, some in PBEsol, crystals that were too anharmonic for this method or had imaginary modes came out at 0.3 to 4 times the measured value."}, "notes": ["Those differ slightly, which adds to the error of any difference between the runs, and can by itself fail a check.", "The forces are those of the antiferromagnetic state that was calculated, at 0 K. Heat that the spins carry is left out, and so is their scattering of phonons. That scattering would lower the lattice's part, above all where the spins are disordered. In our test at 300 K, MnF₂, MnO and MnTe, and NiO and Fe₂O₃ with a U, came out at 0.7 to 1.4 times their measured conductivities, but Cr₂O₃ at 3.4 times.", "An element's sites are numbered in the order in which the structure lists them.", "Wavevectors q are in the reciprocal axes of the conventional cell.", "The remaining notes are on the crystal's structure and ground state.", "In our tests on five chlorides and bromides, the gap in r²SCAN with a U was up to 1.5 eV too narrow. We have tested no fluoride, whose gap may be several eV too narrow.", "r²SCAN+U can choose the wrong magnetic order, or give one to a crystal that really has none.", "With a U, an order of the d orbitals can distort a crystal far more than it really does."], "caution": "Some of these results are doubtful; see the notes after them.", "structure": {"cell": {"a": 12.975, "b": 6.544, "c": 7.307, "beta": 123.98}, "sites": [["V", "4a", 0, 0, 0], ["V", "4c", 0.25, 0.25, 0], ["F", "4e", 0, 0.0992, 0.25], ["F", "8f", 0.1229, 0.2018, 0.0545], ["F", "8f", 0.1312, 0.1923, 0.6933], ["F", "8f", 0.2098, 0.4932, 0.4532]], "relaxed_in": "r²SCAN+U (U = 1 eV on V)", "starting_structure": "a calculated one from the Materials Project"}, "values": {"conductivity_W_per_m_K": null}, "ground_state": {"method": "r²SCAN+U", "program": "dft", "energy_above_hull_meV_per_atom": 7, "magnetic_order": "antiferromagnetic"}, "notes_on_the_results": {"notes": ["The conductivity isn't settled, since at 600 K the calculated widths of its phonons are on average 24.0% of their frequencies, counting none as over 100%, and we trust this perturbation theory only up to 8%. Without four-phonon scattering, whose calculated rates are unsure once they are so high, the mean width would be 9.4%. The fitted force constants give no imaginary phonon.", "The solution itself came to 1.14 W/(m K), as a mean over directions. That and the figures below may be far off, and count as no values. In our tests, crystals that were too anharmonic mostly came out at 0.4 to 0.9 times their measured conductivities, but CuI at 4 times. The force constants were fitted to the forces in 78 randomly displaced supercells, with Born charges found by perturbation theory with PBEsol+U, on the crystal as relaxed in that, with a U of 2.4 eV on V.", "By direction, the solution came to 1.28 W/(m K) along a, 0.93 along b and 1.15 along c, and its principal values are 0.93, 1.15 and 1.32. The lowest lies along b.", "The heat capacity is 2.73 MJ/(m³ K). In displacements as large as classical thermal motion's, the cubic forces are 28% of the harmonic ones. The strongest bonds set that figure, which says little of a loosely held atom. Over all the modes, most of which carry little heat, the phonons' widths are on average 24.0% of their frequencies, and would be 9.4% without four-phonon scattering. Four-phonon collisions make 46% of the scattering of those that carry the heat.", "Half of the heat is carried by phonons below 247 cm⁻¹, and nine tenths below 468, in a spectrum that reaches 822 and whose widest gap runs from 681 to 761. Half is carried by free paths of over 0.30 nm, in modes that hold 9.1% of the heat capacity. Half is carried by phonons that are faster than 2.1 km/s, and half by those that live longer than 0.14 ps. These medians follow whichever modes still carry the heat, so more scattering can raise them.", "By frequency, in steps of 100 cm⁻¹ from zero, the shares of the heat are 35, 9, 15, 17, 17 and 4%, with 4% above 600. By branch, counted from the lowest at each wavevector, the first 6 carry 8, 10, 10, 2, 2 and 1%, and the other 48 together 66%.", "These are the 8 modes with the largest shares of the heat on this mesh of 490 wavevectors, each with its number of equivalent wavevectors, its frequency, speed and lifetime, and their joint share: branch 3 at q = (1/5, 1/7, 0), ×4, 43 cm⁻¹, 4.3 km/s, 1.1 ps, 1.7%; branch 3 at q = (0, 1/7, 0), ×2, 22 cm⁻¹, 2.5 km/s, 4.2 ps, 1.5%; branch 2 at q = (1/5, 0, −1/7), ×2, 24 cm⁻¹, 3.2 km/s, 2.5 ps, 1.2%; branch 2 at q = (0, 0, 1/7), ×2, 28 cm⁻¹, 3.3 km/s, 2.0 ps, 1.0%; branch 1 at q = (1/5, 1/7, 0), ×4, 12 cm⁻¹, 2.3 km/s, 2.2 ps, 1.0%; branch 3 at q = (1/5, 0, 0), ×2, 37 cm⁻¹, 5.7 km/s, 0.59 ps, 0.8%; branch 3 at q = (1/5, 1/7, −1/7), ×4, 45 cm⁻¹, 4.6 km/s, 0.41 ps, 0.7%; branch 2 at q = (1/5, 0, 0), ×2, 22 cm⁻¹, 3.5 km/s, 1.2 ps, 0.6%. The modes nearest Γ also stand for the longer waves that the mesh misses, so their shares, and those of the lowest frequencies, depend on the mesh. The four-phonon rates are sampled at random, so the lifetime and share of a mode that is scattered mostly that way can be far off.", "It would be 46% higher without four-phonon scattering, the same with one isotope of each element, and the same by relaxation times, which treat every collision as resisting the flow. Tunnelling between modes gives 78% of it, or 0.88 W/(m K), which is left out of the shares of the heat above. In grains of 100 nm, whose walls scatter every phonon, it is 1.13 W/(m K), or 99% as much. That includes 0.88 W/(m K) of tunnelling, which was calculated again with the walls' scattering added to the modes' widths. Of the heat in those grains, tunnelling aside, half is carried below 250 cm⁻¹ and nine tenths below 470, and the lowest three branches carry 28%. With tunnelling, the conductivity within such a grain is 1.28 W/(m K) along a, 0.93 along b and 1.15 along c. Tunnelling isn't calculated again for the mean values without four-phonon scattering and with one isotope of each element, but is held at 0.88 W/(m K).", "By the fitted force constants, the lowest optical mode at Γ is 53 cm⁻¹, with 100% of its kinetic energy on F (37% on F3 and 32% on F2); and the lowest mode of the waves that double the cell, at q = (1/2, 1/2, 0), is 20 cm⁻¹, with 65% of its kinetic energy on F (21% on F4 and 18% on F3) and 35% on V (24% on V1 and 11% on V2). Under 40 cm⁻¹ the fit can be off by tens of cm⁻¹, and can hide a weak instability. A mode can be low because its atoms are heavy, so these shares needn't show which atom is held most loosely.", "At 600 K its phonons are strongly damped. Heat then also shifts their frequencies, which is left out, and can change the value by a third or more.", "In its harmonic spectrum, by frozen waves, a mode at Γ or on the zone's boundary is too soft, beside the calculation's noise, to be sure of its frequency or that it's real.", "The remaining notes are on the crystal's structure and ground state.", "The crystal's relaxation began in space group Imma with 18 atoms in the primitive cell, and didn't keep that symmetry."]}, "run_times": {"this_property": ["Drawing of randomly displaced supercells: 3 s on 4 vCPUs (AMD EPYC).", "r²SCAN+U single point, 42 runs (spin-polarised): from 1.7 min (54 atoms, 9 k-points) to 33 min (90 atoms, 6 k-points) on 4 vCPUs, summing to 5.5 h.", "r²SCAN+U single point, 27 runs (spin-polarised): from 55 s (72 atoms, 2×2×2 k-mesh) to 8.2 min (72 atoms, 12 k-points) on 16 vCPUs, summing to 81 min.", "r²SCAN+U single point, 12 runs (spin-polarised): from 5 s (72 atoms, 2×2×2 k-mesh) to 12 s (90 atoms, 6 k-points) on one H100 GPU, summing to 86 s.", "r²SCAN+U single point, with its SCF unconverged (90 atoms, 9 k-points, spin-polarised): 20 min on 16 vCPUs (AMD EPYC).", "r²SCAN+U single point (90 atoms, 9 k-points, spin-polarised): 50 min on 32 vCPUs (AMD EPYC).", "PBEsol+U single point, 5 runs (18 atoms, spin-polarised): from 13 s (24 k-points, light settings) to 55 s (5×5×5 k-mesh) on 4 vCPUs, summing to 2.2 min.", "PBEsol+U search for the lowest filling of the orbitals, 2 runs (18 atoms, spin-polarised, light settings): 22 s (2×2×2 k-mesh) and 96 s (16 k-points) on 4 vCPUs (Intel Xeon).", "PBEsol+U relaxation, 2 runs (18 atoms, spin-polarised): 13 s (36 k-points, 2 steps) and 55 s (48 k-points, 9 steps) on 4 vCPUs (Intel Xeon 6975P-C).", "PBEsol+U single point with band energies, 2 runs (18 atoms, 5×5×5 k-mesh, spin-polarised): 55 s (bands at 82 k-points) and 3.6 min (bands at 131 k-points) on 4 vCPUs (Intel Xeon).", "PBEsol+U DFPT permittivity and Born charges with their ground state (18 atoms, 75 k-points, 144-point k-mesh for the field's response in a reduced basis, spin-polarised): 4.2 min on 16 vCPUs (AMD EPYC).", "phono3py and FourPhonon, phonon Boltzmann transport with three-phonon scattering and randomly sampled four-phonon processes, after a fit of force constants to given forces (18 atoms, 490 three-phonon q-points): 7.9 min on 16 vCPUs (AMD EPYC).", "Together these used 79 vCPU-hours and 86 s of an H100."]}}